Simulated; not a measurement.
{"formula": "CaMgCl4", "space_group": "P2/m", "property": "band gap", "method": {"name": "HSE06, without phonons or spin–orbit coupling, but for the values that name the coupling", "program": "dft"}, "values": {"band_gap_eV": 6.37, "gap_type": "direct", "valence_top_at": "Γ", "conduction_bottom_at": "Γ", "least_direct_gap_eV": 6.37, "band_gap_with_spin_orbit_eV": 6.36}, "structure": {"cell": {"a": 5.815, "b": 3.821, "c": 6.702, "beta": 89.28}, "sites": [["Ca", "1a", 0, 0, 0], ["Mg", "1f", 0, 0.5, 0.5], ["Cl", "2m", 0.2338, 0, 0.646], ["Cl", "2n", 0.2446, 0.5, 0.1883]], "relaxed_in": "r²SCAN+rVV10", "starting_structure": "a calculated one from the Alexandria database"}, "ground_state": {"method": "r²SCAN+rVV10", "program": "dft", "energy_above_hull_meV_per_atom": 40, "band_gap_eV": 5.58, "magnetic_order": "none"}, "notes_on_the_results": {"notes": ["The gap with spin–orbit coupling is HSE06's, less the 0.01 eV that the coupling takes from the gap in r²SCAN on this structure."], "on_the_method": {"known_error": "In our tests on 19 halides to which it gave over 6 eV, HSE06 was 2 eV narrower than the measured gap on average."}}, "run_times": {"this_property": ["HSE06 single point with band energies (6 atoms, 48 k-points, bands at 4 k-points): 6 s on 16 vCPUs (Intel Xeon).", "r²SCAN single point, 2 runs (6 atoms): 6 s (60 k-points) and 6 s (240 k-points) on 4 vCPUs (Intel Xeon).", "r²SCAN single point with band energies, 2 runs (6 atoms, 60 k-points): 7 s (bands at 5 k-points) and 10 s (bands at 135 k-points) on 4 vCPUs (Intel Xeon).", "r²SCAN+SOC single point with band energies (6 atoms, 60 k-points, with a search for the band edges over many further k-points): 10 s on 16 vCPUs (Intel Xeon).", "Together these used 6.2 vCPU-minutes.", "Of these, the runs added for a study of the band edges with spin–orbit coupling (methods run: r²SCAN, r²SCAN+SOC) used 4.6 vCPU-minutes.", "A calculation may also rest on runs that weren't added for it."]}}